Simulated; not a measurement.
{"formula": "ScCuAu4Zn2", "space_group": "R-3m", "property": "electric field gradients and quadrupole couplings", "method": {"name": "r²SCAN", "program": "dft", "known_error": "These runs use's own PAW data, which differ from the ground state's."}, "notes": ["The gradients are for atoms at rest. Vzz is the tensor's principal value of largest size. A coupling is the size of eQVzz/h, for the isotope's tabulated quadrupole moment Q (Stone, IAEA, INDC(NDS)-0833, 2021). A site's number counts its element's sites in the structure's order.", "Spin–orbit coupling is left out, which can move the gradients at and beside Au. In our tests it moved some heavy elements' by next to nothing, and Bi's in Bi₂Se₃ by over half."], "caution": "Some of these results are doubtful; see the notes after them.", "values": {"sites": {"Sc": {"Vzz_1e21_V_per_m2": -0.32, "asymmetry": 0.0, "isotope": "45Sc", "quadrupole_coupling_size_MHz": 1.71, "highest_NQR_line_MHz": 0.366}, "Cu": {"Vzz_1e21_V_per_m2": 0.55, "asymmetry": 0.0, "isotope": "63Cu", "quadrupole_coupling_size_MHz": 2.93, "highest_NQR_line_MHz": 1.46}, "Au1": {"Vzz_1e21_V_per_m2": 11.9, "asymmetry": 0.0, "Vzz_axis": "along c (along its bonds to Sc and Zn)", "isotope": "197Au", "quadrupole_coupling_size_MHz": 158, "highest_NQR_line_MHz": 78.8}, "Au2": {"Vzz_1e21_V_per_m2": -4.06, "asymmetry": 0.0, "Vzz_axis": "along c (along its bonds to Cu and Zn)", "isotope": "197Au", "quadrupole_coupling_size_MHz": 53.7, "highest_NQR_line_MHz": 26.9}, "Zn": {"Vzz_1e21_V_per_m2": 1.27, "asymmetry": 0.0, "isotope": "67Zn", "quadrupole_coupling_size_MHz": 3.76, "highest_NQR_line_MHz": 1.13}}}, "structure": {"cell": {"a": 4.525, "c": 21.981}, "sites": [["Sc", "3a", 0, 0, 0], ["Cu", "3b", 0, 0, 0.5], ["Au", "6c", 0, 0, 0.1292], ["Au", "6c", 0, 0, 0.3834], ["Zn", "6c", 0, 0, 0.2529]], "relaxed_in": "r²SCAN", "starting_structure": "a calculated one from the Alexandria database"}, "ground_state": {"method": "r²SCAN", "program": "dft", "energy_above_hull_meV_per_atom": 69, "magnetic_order": "none"}, "notes_on_the_results": {"notes": ["By Löwdin's projections in the DFT code, Au1's d orbitals hold 9.76 electrons, and dxy + dx²−y² − (dxz + dyz)/2 − dz² is +0.04, with z along the axis of Vzz; Au2's d orbitals hold 9.70 electrons, and dxy + dx²−y² − (dxz + dyz)/2 − dz² is −0.01, with z along the axis of Vzz. These counts move charge from anions to cations, so they compare only between sites with like neighbours, and to about 0.03 electron. A positive imbalance makes Vzz more positive, but uneven p orbitals, which aren't counted, often outweigh it.", "The gradient at Au1 and Au2 is less sure than the known error says. Those of linear gold(I) were 11 to 38% too small, and those of square-planar gold(III) up to 1.9 mm/s off, most of all where the measured one is near zero.", "At Sc, Cu and Zn, a coarser mesh of k-points may change the gradient by up to a quarter, or by 0.04 × 10²¹ V/m² where it is small."]}, "run_times": {"this_property": ["r²SCAN single point with electric field gradients (8 atoms, 2,916 k-points): 58 s on 4 vCPUs (Intel Xeon).", "r²SCAN single point with electric field gradients on a coarser k-mesh as a check (8 atoms, 1,372 k-points): 35 s on 4 vCPUs (Intel Xeon).", "r²SCAN single point (8 atoms, 864 k-points): 31 s on 4 vCPUs (AMD EPYC).", "Together these used 8.3 vCPU-minutes."]}}